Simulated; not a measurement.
{"formula": "Pd5Sb2Se2", "space_group": "C2/m", "property": "Bader charges", "method": {"name": "r²SCAN, with Bader's analysis of the density", "program": "our DFT code", "known_error": "In our tests on over 100 crystals, our DFT code's and VASP's mean charges of an element differed by 0.01 e in the median, and by about 0.3 e at most, in perchlorates, where our DFT code's match a calculation with all the electrons."}, "notes": ["Sites are numbered by element in the order of the structure's list, and are given only where an element's atoms differ by 0.05 e or more.", "A Bader charge is not an oxidation state: in a salt it's usually smaller, and in an alloy it also counts how the atoms share the space.", "Our own script averages the atoms' charges, and gives any maximum of the density on a bond between two like atoms of a non-metal or metalloid to those atoms.", "Electrons between the atoms, as in an electride, count as an atom's unless the density has a maximum there.", "The values leave out spin–orbit coupling."], "structure": {"cell": {"a": 12.934, "b": 4.004, "c": 8.406, "beta": 124.11}, "sites": [["Pd", "2a", 0, 0, 0], ["Pd", "4i", 0.0963, 0, 0.766], ["Pd", "4i", 0.4059, 0, 0.7086], ["Sb", "4i", 0.3483, 0, 0.976], ["Se", "4i", 0.1392, 0, 0.5064]], "relaxed_in": "r²SCAN", "starting_structure": "a calculated one from the Alexandria database"}, "values": {"mean_charges_e": {"Pd": -0.12, "Sb": 0.56, "Se": -0.26}, "charges_of_unlike_sites_e": {"Pd1": -0.27, "Pd2": -0.15, "Pd3": -0.01}, "mean_basin_volumes_Å3": {"Pd": 18.4, "Sb": 21.1, "Se": 23.1}}, "ground_state": {"method": "r²SCAN", "program": "our DFT code", "energy_above_hull_meV_per_atom": 120, "magnetic_order": "none"}, "run_times": {"this_property": ["Our DFT code, r²SCAN single point with Bader charges (9 atoms, 480 k-points): 14 s on 16 vCPUs (Intel Xeon)."]}}